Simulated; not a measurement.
{"formula": "Rb3AuHCl", "space_group": "P2_1/m", "property": "relaxed structure and formation energy", "method": {"name": "r²SCAN+rVV10", "program": "our DFT code"}, "notes": ["A learned potential took the relaxation's first steps, and DFT finished it. No distortion of lower symmetry was looked for, except any that an order of spins or orbitals brings, so the crystal may be unstable against one.", "The values with spin–orbit coupling rest on a further run, with no atom moved. All the others leave it out. In our tests on six compounds, our DFT code and VASP differed by 0.01 eV per atom on average in the coupling's effect on the formation energy.", "The hull is built from a list of measured and predicted phases of these elements, in the same method. Most of those were relaxed by a learned potential and then loosely by DFT, which in a few left the potential's cell as it was.", "In our tests the cohesive energies of 22 transition metals missed by 0.4 eV per atom on average, and a compound carries its elements' errors in proportion.", "A label such as Rb1 counts that element's sites, in the structure's order.", "The formation energy is relative to bcc Rb, fcc Au, H₂ molecules and Cl₂ molecules.", "Our list of phases has no other structure of this formula, so none was compared.", "In our tests on compounds of Rh, Ir, Pd, Pt or Au with oxygen or a halogen, the gap in r²SCAN+rVV10 was typically 30 to 50% narrower than HSE06's, which may itself be too wide."], "values": {"formation_energy_eV_per_atom": -0.881, "energy_above_hull_meV_per_atom": 59, "cohesive_energy_eV_per_atom": 2.54, "band_gap_eV": 2.52, "gap_is_direct": false, "least_direct_gap_eV": 2.65, "density_g_per_cm3": 3.98, "volume_Å3_per_atom": 34.06, "magnetic_order": "none", "formation_energy_with_spin_orbit_eV_per_atom": -0.859, "band_gap_with_spin_orbit_eV": 2.46, "least_direct_gap_with_spin_orbit_eV": 2.55, "dimensions_of_bonding": 3, "is_polar": false, "nearest_neighbours_Å": {"Rb–H": 2.83, "Rb–Cl": 3.27, "Rb–Au": 3.48}, "neighbours": {"Rb1": "1 H at 2.83 Å, 3 Cl at 3.27 Å and 2 Au at 3.51 Å [RbHCl₃, with angles of 87, 93 and 179°]", "Rb2": "3 H (2 at 2.84 and 1 at 2.98 Å) and 3 Au (1 at 3.52 and 2 at 3.54 Å)", "Rb3": "1 H at 2.91 Å, 3 Cl at 3.27 Å and 2 Au at 3.48 Å [RbHCl₃, with angles of 86, 87, 91 and 175°]", "Au": "7 Rb at 3.48 to 3.54 Å", "H": "5 Rb at 2.83 to 2.98 Å [distorted HRb₅ trigonal bipyramid]", "Cl": "6 Rb at 3.27 Å [ClRb₆ trigonal prism]"}, "shortest_distances_of_other_pairs_Å": {"Rb–Rb": 3.81}, "lowest_mixture_of_other_formulas": [{"formula": "RbAu", "space_group": "Cmcm", "share_of_atoms": 0.333, "formation_energy_eV_per_atom": -0.26, "structure_is_from": "Alexandria"}, {"formula": "RbCl", "space_group": "Pm-3m", "share_of_atoms": 0.333, "formation_energy_eV_per_atom": -2.282, "structure_is_from": "the Materials Project"}, {"formula": "RbH", "space_group": "Fm-3m", "share_of_atoms": 0.333, "formation_energy_eV_per_atom": -0.279, "structure_is_from": "the Materials Project"}], "energy_above_that_mixture_meV_per_atom": 59}, "structure": {"cell": {"a": 7.912, "b": 4.504, "c": 11.734, "beta": 102.14}, "sites": [["Rb", "2e", 0.0433, 0.25, 0.1706], ["Rb", "2e", 0.2193, 0.25, 0.5185], ["Rb", "2e", 0.5632, 0.25, 0.174], ["Au", "2e", 0.6491, 0.25, 0.6784], ["H", "2e", 0.8724, 0.25, 0.3596], ["Cl", "2e", 0.2372, 0.25, 0.9508]], "relaxed_in": "r²SCAN+rVV10", "before_relaxation": {"source": "a calculated one from the Alexandria database", "space_group": "P2_1/m", "cell": {"a": 8.115, "b": 4.67, "c": 11.93, "beta": 101.73}, "sites": [["Rb", "2e", 0.0388, 0.25, 0.1696], ["Rb", "2e", 0.2164, 0.25, 0.5226], ["Rb", "2e", 0.562, 0.25, 0.1722], ["Au", "2e", 0.6528, 0.25, 0.6813], ["H", "2e", 0.8708, 0.25, 0.3596], ["Cl", "2e", 0.2372, 0.25, 0.9491]]}}, "notes_on_the_results": {"notes": ["The RbAu in the mixture lies 20 meV per atom below a measured form, which is in space group Pm-3m (COD 1517938).", "The RbCl in the mixture lies 5 meV per atom below its usual form, which is in space group Fm-3m (COD 9009736).", "No moments survive from a start with parallel spins.", "The band gap is indirect, from a point near k = (0.42, 0.44, −0.11) to Γ. The least direct gap lies at a point near k = (0.49, 0.49, −0.02). Here k is in the reciprocal axes of the conventional cell."], "on_the_method": {"known_error": "On compounds with a large volume per atom in our tests, it missed measured formation enthalpies by 0.06 eV per atom and volumes by 1.7% on average. Its competing phases and elements may have used any of our builds. Put on one zero, their energies agreed within 0.13 meV per atom in nine of ten, but about one magnetic run in fifty ended in another state."}}, "run_times": {"relaxation_and_ground_state": ["The learned potential PET-MAD, first guess at the structure, which DFT may not use (12 atoms): 11 s on 4 vCPUs (Intel Xeon).", "Our DFT code, r²SCAN+rVV10 single point, 2 runs (12 atoms): 6 s (18 k-points) and 13 s (24 k-points, spin-polarised) on 4 vCPUs (Intel Xeon).", "Our DFT code, r²SCAN+rVV10 single point (12 atoms, 96 k-points): 11 s on 16 vCPUs (Intel Xeon).", "Our DFT code, r²SCAN+rVV10 relaxation (12 atoms, 24 k-points, 5 steps): 12 s on 16 vCPUs (Intel Xeon).", "Our DFT code, r²SCAN+rVV10 single point with band energies, 2 runs (12 atoms, 24 k-points): 7 s (bands at 25 k-points) and 14 s (bands at 69 k-points) on 16 vCPUs (Intel Xeon).", "Our DFT code, r²SCAN+rVV10 single point with band energies, 2 runs (12 atoms, 24 k-points): 8 s (bands at 6 k-points) and 9 s (bands at 10 k-points) on 4 vCPUs (Intel Xeon).", "Our DFT code, r²SCAN+rVV10+SOC single point with band energies (12 atoms, 18 k-points, bands at 15 k-points): 12 s on 16 vCPUs (Intel Xeon).", "Together these used 18 vCPU-minutes."]}}